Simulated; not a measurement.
{"formula": "Cd4Te3Se", "space_group": "P-43m", "property": "point defect", "of": {"defect": "In on Cd's site"}, "method": {"name": "r²SCAN+rVV10 supercell at one k-point, searched from several starting structures in PBEsol, corrected for its size, and set against HSE06's band edges", "program": "VASP 6.6.1, with our DFT code for the band edges and the permittivity, and pydefect 0.10.1 for the correction", "known_error": "Twenty donors' levels were 0.15 eV from measured ones on average, but the seven deeper than 0.1 eV were 0.4 off and the worst 1.4; formation energies were 0.5 eV off for Schottky and Frenkel pairs, nearly all in halides, and a like calculation of neutral oxygen vacancies was 0.8 eV off."}, "notes": ["Charges from +1 to −1 were calculated, in a supercell of 48 atoms whose images lie 11.1 Å apart. There, at one mean-value k-point, away from Γ, VASP relaxed ten defect structures with PBEsol, and then, with r²SCAN+rVV10, the best at each charge that the defect held. A relaxation stops, often at its first step in the second functional, once it is predicted to gain under 4 meV more in the first or 8 meV in the second, and that gain is counted. One that runs out of steps may have up to 50 meV left. The size correction (after Kumagai and Oba) uses a static permittivity of 10.5.", "A DX centre isn't ruled out, since the search has missed that deep state of charge −1 in other such donors. Only the nearest neighbours are listed, so longer bonds may be left out.", "The remaining notes are on the crystal's structure and ground state.", "Without spin–orbit coupling, a narrow gap in r²SCAN+rVV10 of a compound of Sb, Te, Hg or Tl can be too wide as well as too narrow.", "With spin–orbit coupling a gap in r²SCAN+rVV10 is usually too narrow, so it needn't be nearer the real one than the gap without."], "caution": "Some of these results are doubtful; see the notes after them.", "values": {"host_band_gap_eV": 1.44, "stable_charges": [1, 0], "transition_levels": [{"charges": "+1/0", "above_valence_band_eV": 1.43, "below_conduction_band_eV": 0.01, "kind": "shallow donor"}], "formation_energy_with_fermi_level_at_valence_band_top_eV": {"+1": -0.85, "0": 0.58, "-1": 2.71}, "formation_energy_with_fermi_level_in_mid_gap_eV": -0.13, "growth_for_these_energies": {"favours_the_defect": "most", "chemical_potentials_from_elements_at_0_K_eV": {"In": 0.0, "Cd": -0.14}, "in_equilibrium_with": ["the phases into which the crystal would decompose, in its place", "solid CdTe from the Materials Project", "solid InSe from the Materials Project"]}}, "structure": {"cell": {"a": 6.414}, "sites": [["Cd", "4e", 0.2409, 0.2409, 0.2409], ["Te", "3c", 0, 0.5, 0.5], ["Se", "1a", 0, 0, 0]], "relaxed_in": "r²SCAN+rVV10", "starting_structure": "an ordered model of a disordered alloy, made by putting other elements into a structure from the Materials Project or the Crystallography Open Database and relaxing it with the learned potential PET-OMat"}, "ground_state": {"method": "r²SCAN+rVV10", "program": "our DFT code", "energy_above_hull_meV_per_atom": 11, "magnetic_order": "none"}, "notes_on_the_results": {"notes": ["Aligned by the mean electrostatic potential, HSE06's valence-band top lies 0.23 eV below r²SCAN+rVV10's, and its conduction-band bottom 0.21 eV above r²SCAN+rVV10's, whose gap is 1.01 eV with the supercell's settings. These values leave out spin–orbit coupling, which narrows the ground state's gap by 0.23 eV. Unless it is said below, a deep level stays put while those edges move, so its depth changes by that edge's shift.", "The level (+1/0) is shallow: no deeper state of its electron was found by a search that began in PBEsol, and a hydrogen-like model with a calculated band mass of 0.11 free-electron masses binds it by roughly 0.013 eV. No negative state was found to be stable in the gap (though the crossing (+1/−1) lies only 0.34 eV inside the conduction band).", "At a charge of +1, it has 1 Se at 2.64 Å and 3 Te at 2.79 Å, where Cd had 1 Se at 2.68 Å and 3 Te at 2.81 Å.", "At a charge of −1 it or the atoms near it can rearrange, but the best such structure that was found misses being stable by 0.69 eV where it comes nearest: it has 1 Se at 3.08 Å and 3 Te at 3.12 Å, where Cd had 1 Se at 2.68 Å and 3 Te at 2.81 Å, and lies 0.7 Å off the site, and one Se atom has moved 1.1 Å away from the defect's site.", "These energies put the crystal 11 meV per atom above its competing phases of other formulas, which is within the functional's error, so it is taken as level with them, which narrows the chemical potentials' range or fixes them.", "With the Fermi level less than 0.85 eV above the valence-band top its energy is below zero, so it would form until it had pushed the Fermi level back.", "Another form of this crystal is 3 meV per atom lower, so this one may be unstable to a distortion that this supercell can't hold."]}, "run_times": {"this_property": ["Our DFT code, r²SCAN single point, 2 runs (8 atoms): 7 s (32 k-points) and 11 s (128 k-points) on 4 vCPUs (AMD EPYC).", "Our DFT code, r²SCAN single point with band energies, 3 runs (8 atoms): from 4 s (32 k-points, bands at 2 k-points) to 10 s (5×5×5 k-mesh, bands at 4 k-points) on 4 vCPUs (AMD EPYC), summing to 21 s.", "Our DFT code, HSE06 single point (8 atoms, 54 k-points): 25 s on 16 vCPUs (AMD EPYC).", "Our DFT code, r²SCAN DFPT Γ-point phonons, permittivity and Born charges with their ground state (8 atoms, 5×5×5 k-mesh, 7×7×7 k-mesh for the density and further k-points of its own for the field's response): 68 s on 16 vCPUs (AMD EPYC).", "pydefect, finite-size charge corrections, 15 runs: 1 to 2 s each on 4 vCPUs (AMD EPYC), summing to 29 s.", "Its runs, timed or not, include those on the perfect crystal, and any on an element, but not those behind its hull of competing phases."]}}